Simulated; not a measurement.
{"reaction": "Cr(CO)5(PMe3) → Cr(CO)5 + PMe3", "what": "Loss of PMe3 from pentacarbonyl(trimethylphosphine)chromium as a neutral molecule, in the gas", "ligands": {"CO": "carbonyl", "PMe3": "trimethylphosphine"}, "about": "Each species is calculated as one uncharged molecule in vacuum, in its lowest form found, whatever its form in a real solid, liquid or vapour. Molecules are chosen to fill series, and some have never been made.", "series": ["Loss of PMe3 from M(CO)5(PMe3) as a neutral molecule, in the gas", "Loss of L from Cr(CO)5L as a neutral molecule, in the gas"], "method": {"program": "The DFT code, in Gaussian basis sets, with all electrons and scalar relativity (X2C).", "structures": "Shapes, conformers and spins were searched with the learned potential OrbMol-v2. The lowest few of each spin were then relaxed in PBE0-D3(BJ), which also gave the harmonic vibrations. That used x2c-TZVPPall on C and H, and the energies' basis on other atoms.", "energies": "Single points on those structures, each with a search for lower electronic states, in x2c-TZVPPall (quadruple zeta from K on) with added diffuse functions, and with no counterpoise correction. Open shells are unrestricted, and so is a singlet where that lowers it. Each species has the spin that is lowest in ωB97M-V, which is the main method. ωB97M(2) is a double hybrid. Its second-order term can fail badly for a partly filled d shell, above all in the first row.", "CCSD(T)": "On restricted Hartree–Fock orbitals, in x2c-TZVPPall, plus MP2's change on going to x2c-QZVPPall with added diffuse functions. Hf to Hg instead have cc-pwCVTZ-PP and cc-pwCVQZ-PP, with core potentials. The valence is correlated, with any shells just under it, and the rest is frozen. It isn't extrapolated to a complete basis.", "thermal_terms": "An ideal gas at 1 bar, of rigid rotors with PBE0-D3(BJ)'s unscaled harmonic vibrations. The entropy of modes under about 100 cm⁻¹ is damped by Grimme's formula. Only one conformer counts, so entropies and free energies of floppy molecules are rough. All the methods share these terms, and the spin–orbit shift.", "charges_and_bond_orders": "Intrinsic charges and spin populations come from the DFT code's own form of intrinsic atomic orbitals, and bond orders are Wiberg–Mayer indices in similar orbitals.", "spin_orbit_coupling": "Only degenerate radicals' first-order lowering is counted, from their PBE0 orbitals, or for a free atom from the DFT code's built-in PBE atom."}, "check_against_measurements": "On 25 measured binding enthalpies of neutral ligands (mostly CO on transition metals, and amines and ethers on group 13), ωB97M-V is off by a mean of 13 kJ/mol (12%), and misses the marks that were set beforehand. Its changes between like molecules are 52% off, and 23 of the 27 clear ones have the right sign. The other methods' mean errors are PBE0-D3(BJ) 14% (a miss), r²SCAN-D4 17% (a miss), ωB97M(2) 27% (a miss), CCSD(T) 9.9% on 18. CCSD(T)'s leaves out 2 cases with a free Cu atom or opposed spins, withheld by a rule made after this check showed that such values can be far off.", "check_of_the_search": "Of 139 random reactions that were searched again, with 2.5 times the effort and other random starts, 0 of 263 species and 2 of 32 saddles came out over 4 kJ/mol lower. The largest fall in a barrier was 41 kJ/mol (13%). The reaction enthalpies moved by a mean of 0.1 kJ/mol (0.04%). That leaves out 1 whose repeat hadn't ended.", "doubts": ["Some of these results are doubtful; see the notes after them."], "products_less_reactants": {"enthalpy_at_298_K_kJ_per_mol": {"ωB97M-V": 193.3, "PBE0-D3(BJ)": 213.8, "r²SCAN-D4": 210.1, "ωB97M(2)": 228.9, "CCSD(T)": 214.9}, "agreement": "The 5 values agree on its sign. They span 36 kJ/mol, or 18% of ωB97M-V's.", "its_parts_kJ_per_mol": {"ωB97M-V electronic energy": 202.0, "spin–orbit shift": 0.0, "PBE0-D3(BJ) zero-point energy": -9.0, "heating to 298 K": 0.3}, "PBE0-D3(BJ)_entropy_at_298_K_J_per_mol_K": 161, "ωB97M-V_Gibbs_energy_at_1_bar_kJ_per_mol": {"298 K": 145, "500 K": 111, "700 K": 77}, "D3(BJ)_dispersion's_part_of_PBE0's_value_kJ_per_mol": 33.8}, "the_broken_bond_in_PBE0-D3(BJ)": {"ligand": "PMe3", "distances_Å": {"Cr–P": 2.339}, "bond_order": 0.45, "relaxed_force_constant_N_per_m": 147, "ligand's_intrinsic_charge_e": 0.33, "ligand's_Bader_charge_e": 0.23, "electronic_energy_to_part_the_unrelaxed_fragments_kJ_per_mol": 230, "their_relaxation_afterwards_kJ_per_mol": {"the rest": -4, "the ligand": -4}}, "ceilings_on_the_rate": {"method": "A rough ceiling, as no path was searched: the equilibrium constant, times the rate at which the two products would rejoin if every collision of hard spheres 5 Å across did so, and at most kT/h. A barrier to rejoining, a change of spin or the need to line up makes the real rate lower, perhaps by powers of ten. It's the forward rate alone, in the high-pressure limit, so a small molecule at a reactor's pressure can be far slower, and a surface far faster. The rates aren't checked against measurements, and an error of 10 kJ/mol changes one 8-fold at 300 °C. The methods share their entropies, whose error can be tenfold too, and isn't in the spread.", "200 °C": {"log10_of_the_rate_per_s": {"ωB97M-V": -3.0, "PBE0-D3(BJ)": -5.3, "r²SCAN-D4": -4.9, "ωB97M(2)": -7.0, "CCSD(T)": -5.4}, "spread_across_methods_in_powers_of_ten": 3.9, "in_ωB97M-V": {"set_by": "the products' parting", "ΔH_kJ_per_mol": 191, "log10_of_the_prefactor_of_exp(−ΔH/RT)_per_s": 18.1}}, "300 °C": {"log10_of_the_rate_per_s": {"ωB97M-V": 0.7, "PBE0-D3(BJ)": -1.2, "r²SCAN-D4": -0.8, "ωB97M(2)": -2.5, "CCSD(T)": -1.3}, "spread_across_methods_in_powers_of_ten": 3.2, "in_ωB97M-V": {"set_by": "the products' parting", "ΔH_kJ_per_mol": 190, "log10_of_the_prefactor_of_exp(−ΔH/RT)_per_s": 18.0}}, "400 °C": {"log10_of_the_rate_per_s": {"ωB97M-V": 3.3, "PBE0-D3(BJ)": 1.7, "r²SCAN-D4": 2.0, "ωB97M(2)": 0.6, "CCSD(T)": 1.6}, "spread_across_methods_in_powers_of_ten": 2.8, "in_ωB97M-V": {"set_by": "the products' parting", "ΔH_kJ_per_mol": 189, "log10_of_the_prefactor_of_exp(−ΔH/RT)_per_s": 18.0}}}, "species": [{"species": "Cr(CO)5(PMe3)", "name": "pentacarbonyl(trimethylphosphine)chromium", "formula": "C8H9CrO5P", "spin": "singlet", "spins_tried": ["singlet", "triplet", "quintet"], "starts_relaxed": {"by the learned potential": 34, "by DFT, until clearly higher": 3}, "in_PBE0-D3(BJ)": {"bonds_to_the_centre": [{"ligand": "CO", "count": 1, "distances_Å": {"Cr–C": 1.853}, "bond_order": 0.88, "relaxed_force_constant_N_per_m": 283, "ligand's_intrinsic_charge_e": -0.1}, {"ligand": "CO", "count": 4, "distances_Å": {"Cr–C": 1.873}, "bond_order": 0.81, "relaxed_force_constant_N_per_m": 259, "ligand's_intrinsic_charge_e": -0.13}, {"ligand": "PMe3", "count": 1, "distances_Å": {"Cr–P": 2.339}, "bond_order": 0.45, "relaxed_force_constant_N_per_m": 147, "ligand's_intrinsic_charge_e": 0.33}], "angles_degrees": {"C–Cr–C": [89, 90, 91, 178], "C–Cr–P": [87, 88, 90, 91, 178]}, "centre's_charge_e": {"intrinsic": 0.26, "Bader": 1.09}, "dipole_moment_D": 5.57, "highest_filled_level_eV": -6.53, "orbital_gap_eV": 5.62, "zero_point_energy_kJ_per_mol": 416.9, "entropy_at_298_K_J_per_mol_K": 585, "strongest_harmonic_infrared_bands_[cm⁻¹,km/mol]": [[708, 288], [731, 222], [2050, 3702], [2067, 920], [2160, 239]], "atoms_Å": "Cr 0.000 0.000 0.000; C -1.365 -0.702 1.039; O -2.205 -1.131 1.684; C 1.226 -0.259 1.392; O 1.981 -0.421 2.236; C -0.374 1.729 0.612; O -0.594 2.792 0.974; C -1.182 0.246 -1.433; O -1.901 0.390 -2.310; C 0.418 -1.700 -0.670; O 0.674 -2.734 -1.084; C 2.894 -0.199 -2.057; P 1.731 0.949 -1.255; C 1.227 2.020 -2.638; C 2.854 2.041 -0.326; H 2.355 -0.841 -2.753; H 3.672 0.344 -2.596; H 3.357 -0.834 -1.300; H 0.643 1.443 -3.356; H 0.598 2.827 -2.260; H 2.096 2.447 -3.141; H 3.623 2.457 -0.979; H 3.331 1.479 0.477; H 2.284 2.856 0.120"}}, {"species": "Cr(CO)5", "name": "pentacarbonylchromium", "formula": "C5CrO5", "spin": "singlet", "spins_tried": ["singlet", "triplet", "quintet"], "starts_relaxed": {"by the learned potential": 40, "by DFT, until clearly higher": 3}, "in_PBE0-D3(BJ)": {"bonds_to_the_centre": [{"ligand": "CO", "count": 4, "distances_Å": {"Cr–C": 1.893}, "bond_order": 0.79, "relaxed_force_constant_N_per_m": 225, "ligand's_intrinsic_charge_e": -0.07}, {"ligand": "CO", "count": 1, "distances_Å": {"Cr–C": 1.82}, "bond_order": 1.06, "relaxed_force_constant_N_per_m": 303, "ligand's_intrinsic_charge_e": -0.09}], "angles_degrees": {"C–Cr–C": [90, 179]}, "centre's_charge_e": {"intrinsic": 0.38, "Bader": 1.15}, "dipole_moment_D": 2.3, "highest_filled_level_eV": -7.08, "orbital_gap_eV": 3.7, "zero_point_energy_kJ_per_mol": 112.5, "entropy_at_298_K_J_per_mol_K": 430, "strongest_harmonic_infrared_bands_[cm⁻¹,km/mol]": [[463, 109], [682, 174], [701, 89], [2059, 860], [2081, 4323]], "atoms_Å": "Cr 0.000 0.000 0.000; C 1.654 0.601 -0.699; O 2.616 0.977 -1.177; C -0.803 0.420 -1.579; O -1.307 0.685 -2.572; C -1.668 -0.594 0.671; O -2.698 -0.934 1.015; C -0.367 1.746 0.633; O -0.617 2.809 0.955; C 0.353 -1.739 -0.661; O 0.535 -2.766 -1.116"}}, {"species": "PMe3", "name": "trimethylphosphine", "formula": "C3H9P", "smiles": "CP(C)C", "spin": "singlet"}], "notes_on_the_results": {"doubts": ["The DFT code warned of Cr(CO)5(PMe3) in CCSD(T) (failed full ci check), so that method's value is less sure."]}, "run_times": ["search over shapes, conformers and spins, with the learned potential OrbMol-v2, 3 runs (11 to 24 atoms): 17 to 194 s each on 4 vCPUs (AMD EPYC).", "PBE0-D3(BJ) relaxations and vibrations, in the DFT code (24 atoms): 1,335 s on 16 vCPUs (AMD EPYC).", "single points in four functionals, with PBE0's charges and bond orders, in the DFT code (24 atoms): 270 s on 16 vCPUs (AMD EPYC).", "PBE0-D3(BJ) relaxations and vibrations, in the DFT code (11 atoms): 739 s on 8 vCPUs (AMD EPYC).", "single points in four functionals, with PBE0's charges and bond orders, in the DFT code (11 atoms): 358 s on 8 vCPUs (AMD EPYC).", "PBE0-D3(BJ) relaxations and vibrations, in the DFT code (13 atoms): 23 s on 4 vCPUs (AMD EPYC).", "single points in four functionals, with PBE0's charges and bond orders, in the DFT code (13 atoms): 56 s on 4 vCPUs (AMD EPYC).", "CCSD(T) in a triple-zeta basis, and MP2 in a quadruple-zeta one, in the DFT code (24 atoms): 77 s on one H200.", "CCSD(T) in a triple-zeta basis, and MP2 in a quadruple-zeta one, in the DFT code, 2 runs (11 to 13 atoms): 18 to 528 s each on 16 vCPUs (AMD EPYC).", "PBE0-D3(BJ) single points of the two unrelaxed fragments, in the DFT code (11 atoms): 44 s on 8 vCPUs (Intel Xeon)."]}